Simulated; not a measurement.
{"formula": "Sr3Ga8Ti3O20", "space_group": "P-1", "property": "orbital make-up of the electronic states", "method": {"name": "r²SCAN+U (U = 1.4 eV on Ti), with Löwdin's projections of the states", "program": "our DFT code", "known_error": "In our tests on eleven compounds of Cr to Ni, VASP's U, which acts on other orbitals than our DFT code's, gave the d states 1 to 9 points more of the valence edge, in one made the lowest empty state another band's, and moved the d states' centre up by up to 0.4 eV and the anion's p down by up to 0.6 in the five where those were compared, while another choice of orbitals often changes a share by 10 to 60% of itself."}, "notes": ["Our DFT code projects the states on free atoms' orbitals, made orthogonal by Löwdin's method, and our own script averages over energy, so counts and shares are approximate.", "A shell's centre is the mean energy of the middle 80% of its filled states, over all its element's atoms, and its marks are the means around their 10% and 90% points. Its count includes its share of the bonds, so a formally empty shell has one too.", "What a shell has below the lowest energy that is counted, as in the 2s bands of N, O and F, is left out, so its count can be short.", "Energies are from the valence-band top, and states are counted down to −12 eV, or −17 for Ga 4s. A shell may have gaps between its marks, so its centre is a mean and needn't be a level. Weight in a distant band can pull a mark far out, and the centre too.", "The U lowers the filled states of the shell that it acts on and raises the empty ones, so these figures depend on its size.", "The shares of the highest filled and the lowest empty state are means over any states that are degenerate with them. Those within 0.3 eV can differ, since a flatter band nearby can outweigh that state.", "The rest of the states lies in shells that aren't named, such as most elements' outer s, or in no orbital, as between the atoms. At the lowest empty state it is so large that the named shells are a poor description. Most metals' empty p shells aren't projected on, so their neighbours' counts and shares take in part of that weight.", "The empty d shell of Sr is projected on for the shares, and not for the counts.", "The d shell of Sr is wide enough to take in part of the neighbours' states, so its weight in the filled states can be too high.", "The remaining notes are on the crystal's structure and ground state.", "The crystal's structure is within 0.1 Å of space group C2/m.", "r²SCAN+U can choose the wrong magnetic order, or give one to a crystal that really has none.", "A U can give moments to a compound with one d electron that really has none, as it does the metal SrVO₃, and VO₂, whose ions really pair.", "With a U, an order of the d orbitals can distort a crystal far more than it really does."], "caution": "The crystal's structure or ground state is in some doubt; see the notes after the results.", "values": {"filled_shells": {"Ga 4s": {"electrons_per_atom": 0.5, "centre_eV": -8.23, "lower_mark_eV": -9.4, "upper_mark_eV": -6.3}, "Ga 4p": {"electrons_per_atom": 0.8, "centre_eV": -6.0, "lower_mark_eV": -7.5, "upper_mark_eV": -4.5}, "Ti 3d": {"electrons_per_atom": 2.0, "centre_eV": -4.3, "lower_mark_eV": -7.1, "upper_mark_eV": -0.1}, "O 2p": {"electrons_per_atom": 5.0, "centre_eV": -4.94, "lower_mark_eV": -7.4, "upper_mark_eV": -3.5}}, "shares_within_0.3_eV_of_the_valence_band_top_percent": {"Ti 3d": 82, "O 2p": 14, "Ga 4p": 1, "Ga 4s": 1, "the rest": 2}, "shares_within_0.3_eV_of_the_conduction_band_bottom_percent": {"Ti 3d": 78, "O 2p": 11, "Ga 4s": 3, "Ga 4p": 1, "Sr 4d": 1, "the rest": 6}, "shares_of_the_highest_filled_state_percent": {"Ti 3d": 82, "O 2p": 15, "Ga 4p": 1, "Ga 4s": 1, "the rest": 1}, "shares_of_the_lowest_empty_state_percent": {"Ga 4s": 21, "Ti 3d": 11, "O 2p": 8, "Ga 4p": 2, "Sr 4d": 2, "the rest": 57}}, "structure": {"cell": {"a": 5.132, "b": 9.773, "c": 9.831, "alpha": 73.65, "beta": 75.32, "gamma": 75.4}, "sites": [["Sr", "1a", 0, 0, 0], ["Sr", "2i", 0.2877, 0.7211, 0.7243], ["Ga", "2i", 0.1679, 0.5766, 0.1409], ["Ga", "2i", 0.1693, 0.1404, 0.5759], ["Ga", "2i", 0.3437, 0.0118, 0.2788], ["Ga", "2i", 0.3481, 0.2786, 0.0101], ["Ti", "1g", 0, 0.5, 0.5], ["Ti", "2i", 0.4932, 0.3651, 0.6353], ["O", "2i", 0.01, 0.7164, 0.997], ["O", "2i", 0.0144, 0.9956, 0.7155], ["O", "2i", 0.0954, 0.6943, 0.4563], ["O", "2i", 0.0985, 0.4612, 0.6951], ["O", "2i", 0.3543, 0.1245, 0.3956], ["O", "2i", 0.3554, 0.3958, 0.1235], ["O", "2i", 0.3893, 0.4371, 0.4297], ["O", "2i", 0.4211, 0.67, 0.1654], ["O", "2i", 0.4307, 0.1658, 0.6644], ["O", "2i", 0.4969, 0.9062, 0.9045]], "relaxed_in": "r²SCAN+U (U = 1.4 eV on Ti)", "starting_structure": "a calculated one from the Materials Project"}, "ground_state": {"method": "r²SCAN+U", "program": "our DFT code", "energy_above_hull_meV_per_atom": 48, "magnetic_order": "antiferromagnetic", "kind_of_order_is_decided_in_this_method": false}, "notes_on_the_results": {"notes": ["The remaining notes are on the crystal's structure and ground state.", "The crystal's relaxation began in space group C2/m with 34 atoms in the primitive cell, and didn't keep that symmetry.", "Against the structure on which the magnetic orders were first compared, the lowest one's relaxation strains the crystal by up to 1.2% and shifts atoms by up to 0.11 Å.", "The electrons with a U may settle in several states, and this is the lowest that a search found in this cell."]}, "run_times": {"this_property": ["Our DFT code, r²SCAN+U single point with density of states, 2 runs (68 atoms, 48 k-points, 6×6×6 k-mesh for the density of states, spin-polarised): 28 to 32 min each on 16 vCPUs (AMD EPYC).", "Of these, the runs added for the analysis of the shells (methods run: r²SCAN+U) used 7.5 vCPU-hours.", "Of these, the runs added for the analysis of the band edges (methods run: r²SCAN+U) used 8.7 vCPU-hours.", "A calculation may also rest on runs that weren't added for it."]}}